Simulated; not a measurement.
{"formula": "Cs3Tb3PuS8", "space_group": "R-3m", "property": "relaxed structure and formation energy", "method": {"name": "r²SCAN+rVV10", "program": "our DFT code", "known_error": "On compounds of Pa to Cm in our tests, with or without rVV10, it missed over 50 measured formation enthalpies by 0.07 to 0.08 eV per atom and 147 volumes by 2.2% on average."}, "notes": ["A learned potential took the relaxation's first steps, and DFT finished it. No distortion of lower symmetry was looked for, except any that an order of spins or orbitals brings, so the crystal may be unstable against one.", "The values with spin–orbit coupling rest on a further run, with no atom moved and the spins started along c. All the others leave it out.", "The hull is built from a list of measured and predicted phases of these elements, in the same method. Most of those were relaxed by a learned potential and then loosely by DFT, which in a few left the potential's cell as it was.", "The density takes Pu's mass number as 244.", "A label such as S1 counts that element's sites, in the structure's order.", "Our list of phases has no other structure of this formula, so none was compared.", "Tb is calculated as trivalent, with its 4f electrons held in the core, so their moment and levels are left out. Its PAW file is pslibrary's, regenerated with an added f projector that was set by agreement with VASP.", "Holding 4f in the core leaves false steps in formation energy from one lanthanide to the next. The energy above the hull mostly cancels these steps. A frozen 4f shell overstates the lanthanides' contraction. In our r²SCAN tests against measured cells, insulators' volumes were typically 2% too large with Pr or Nd and 1 to 2% too small with Dy to Tm, against 0.5% too large with Y, La or Lu.", "A partly filled 5f shell has several states in r²SCAN, and a calculation can end in one that is up to 0.1 eV per atom above the lowest, with another gap and another ranking of the magnetic orders.", "The moments on plutonium are the spins alone, without the orbital moment, which opposes the spin and is usually as large or larger. The real moments on plutonium, and their order, may be quite different, or they may vanish. With five 5f electrons plutonium's real moment is about 1 μB at most, and with six it is zero, so a larger spin here doesn't mean a larger real moment.", "Plutonium has no stable isotope, so this crystal is radioactive.", "The formation energy isn't corrected for spin–orbit coupling.", "Its values with spin–orbit coupling are our DFT code's without it, plus the changes that VASP finds in r²SCAN, since our DFT code can't add it with our PAW files that hold 4f electrons in the core.", "r²SCAN+rVV10 can choose the wrong magnetic order, or give one to a crystal that really has none."], "caution": "Some of these results are doubtful; see the notes after them.", "values": {"formation_energy_eV_per_atom": -2.101, "energy_above_hull_meV_per_atom": 9, "band_gap_eV": 0.83, "gap_is_direct": false, "least_direct_gap_eV": 0.96, "density_g_per_cm3": 4.99, "volume_Å3_per_atom": 30.55, "magnetic_order_without_4f_moments": "ferromagnetic", "kind_of_order_is_decided_in_this_method": false, "net_moment_without_4f_moments_μB_per_formula_unit": 4.0, "band_gap_with_spin_orbit_eV": 0.9, "dimensions_of_bonding": 3, "is_polar": false, "nearest_neighbours_Å": {"Pu–S": 2.71, "Tb–S": 2.76, "Cs–S": 3.48}, "neighbours": {"Cs": "6 S (2 at 3.48 and 4 at 3.49 Å)", "Tb": "6 S at 2.76 Å [TbS₆ octahedron, angles 84 to 96°]", "Pu": "6 S at 2.71 Å [PuS₆ octahedron, angles 86 to 94°]", "S1": "3 Tb at 2.76 Å and 3 Cs at 3.48 Å", "S2": "1 Pu at 2.71 Å, 2 Tb at 2.76 Å and 2 Cs at 3.49 Å"}, "lowest_mixture_of_other_formulas": [{"formula": "CsTbS2", "space_group": "P6_3/mmc", "share_of_atoms": 0.759, "formation_energy_eV_per_atom": -2.178, "structure_is_from": "the Materials Project"}, {"formula": "Pu3S5", "space_group": "Pnma", "share_of_atoms": 0.123, "formation_energy_eV_per_atom": -2.043, "structure_is_by_analogy": true}, {"formula": "CsPu2S6", "space_group": "Immm", "share_of_atoms": 0.092, "formation_energy_eV_per_atom": -1.545, "structure_is_by_analogy": true}, {"formula": "Tb2S3", "space_group": "Pnma", "share_of_atoms": 0.026, "formation_energy_eV_per_atom": -2.447, "structure_is_from": "the Materials Project"}], "energy_above_that_mixture_meV_per_atom": 9}, "structure": {"cell": {"a": 8.066, "c": 24.4}, "sites": [["Cs", "9d", 0.5, 0, 0.5], ["Tb", "9e", 0.5, 0, 0], ["Pu", "3a", 0, 0, 0], ["S", "6c", 0, 0, 0.2727], ["S", "18h", 0.1636, 0.8364, 0.0596]], "relaxed_in": "r²SCAN+rVV10", "before_relaxation": {"source": "a calculated one from the Alexandria database", "space_group": "R-3m", "cell": {"a": 8.148, "c": 24.603}, "sites": [["Cs", "9d", 0.5, 0, 0.5], ["Tb", "9e", 0.5, 0, 0], ["Pu", "3a", 0, 0, 0], ["S", "6c", 0, 0, 0.2732], ["S", "18h", 0.1629, 0.8371, 0.0588]]}}, "notes_on_the_results": {"notes": ["Through its 6 S, Tb shares edges with 4 Tb and 2 Pu. Through its 6 S, Pu shares edges with 6 Tb. That count leaves out Cs.", "The formation energy is relative to bcc Cs, hcp Tb (taken without spin, though weak 5d moments would lower that metal by about 20 meV per atom in r²SCAN with 4f frozen), distorted δ-Pu (not its usual form, antiferromagnetic in r²SCAN+rVV10, unlike the real metal) and orthorhombic S₈.", "The magnetic order is undecided, since the lowest states are too close to rank with confidence.", "The gap depends on the order: in r²SCAN+rVV10 and on the same k-points, another state, with opposed spins and no net moment, has a gap that is 0.13 eV wider.", "The band gap is indirect, from Γ to the zone-boundary point k = (0, 0.5, 1). Both edges of the gap belong to the majority spin. The least direct gap within one spin lies at the zone-boundary point k = (0, 0.5, 1). r²SCAN puts the filled 5f levels of plutonium too high and the empty ones too low, so the real gap may be much wider than r²SCAN's. Here k is in the reciprocal axes of the conventional cell.", "In VASP's r²SCAN, the gap with spin–orbit coupling is 0.92 eV, against 0.86 eV without it."]}, "run_times": {"relaxation_and_ground_state": ["The learned potential PET-OMat, first guess at the structure, which DFT may not use (15 atoms): 13 s on 4 vCPUs (AMD EPYC).", "Our DFT code, r²SCAN+rVV10 single point, 2 runs (15 atoms, spin-polarised): 57 s (50 k-points, light settings) and 2.1 min (25 k-points) on 4 vCPUs (Intel Xeon).", "Our DFT code, r²SCAN+rVV10 single point, 10 runs (spin-polarised): from 31 s (15 atoms, 4×4×4 k-mesh, light settings) to 3.5 min (30 atoms, 50 k-points) on 16 vCPUs (Intel Xeon), summing to 17 min.", "Our DFT code, r²SCAN+rVV10 relaxation, 2 runs (spin-polarised): 2.9 min (15 atoms, 50 k-points, 6 steps) and 6.4 min (30 atoms, 24 k-points, 5 steps) on 16 vCPUs (Intel Xeon).", "Our DFT code, r²SCAN+rVV10 single point with band energies, 2 runs (15 atoms, 84 k-points, spin-polarised): 1.9 min (bands at 20 k-points) and 2.5 min (bands at 99 k-points) on 16 vCPUs (Intel Xeon)."]}}